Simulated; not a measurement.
{"material": "amorphous SiO₂/largely crystalline HfO₂ with an oxide layer of 50% Ba and 50% P", "family": "dipole layers between amorphous silica and largely crystalline hafnia", "design": {"dopant": "P", "codopant": "Ba", "share": 50}, "added_cations_1e14_per_cm2": {"Ba": 3.63, "P": 3.63}, "method": "Learned potentials made this structure. NEP89 quenched the two films, and PET-MAD relaxed them, and then, with every mass set to 25 u, melted the middle of the stack at 5000 K, held it at 3200 K for 4.5 ps, cooled it to 1400 K in 9 ps and then to 100 K, and relaxed it. r²SCAN at 500 eV (PAW, Γ point, dipole correction) then relaxed it for up to 12 steps, towards 0.12 eV/Å. Atoms tagged 0 stayed where the potentials put them, and those tagged 2 moved as one body. The undoped stacks' and crystalline oxides' values were calculated beforehand in the DFT code, with the same PAW files. A threshold shift is the vacuum step of a blank, which is the same stack with a layer of HfO₂, less this stack's. In trials with P alone, no chain of bonds joined the silica to the hafnia in 3 of 16 cells. The shift of such a cell is that of two separate faces with the oxide between them, and not of a bonded gate stack.", "check_against_measurements": "This method missed its check: for six elements, differences between mean shifts were 0.32 V off, where 0.25 was allowed and predicting no change gives 0.44. That supports a large change's direction, and not its size. The other quantities are unchecked. No measured shift was compared for Ba. No measured shift was compared for P.", "limits": "There is no silicon channel, gate metal or fixed charge, and the layer was put at the interface by hand. The potentials have no explicit long-range electrostatics. PET-MAD's energies favour large dipoles more than r²SCAN's do, so it probably exaggerates differences between layers. The slab's free faces can set its gap. The melt's height is fixed by an assumed volume for each oxide, which the added thickness mostly repeats.", "note": "This is one small glass. Its step scatters from glass to glass by 0.6 to 1.2 V, depending on the layer, so only the mean of many is a prediction. A state's shares are as the DFT code divides it among the atoms, and another division would give other shares.", "zero_of_the_shifts": "The blank only adds HfO₂ to HfO₂, which should shift nothing, yet its vacuum step lies 0.26 ± 0.05 V from that of the stack with no layer, for an unknown cause. So the zero of these shifts is unsure by about that much, and those from the blank were mostly more negative than the measured ones.", "threshold_shift_of_all_cells_V": {"mean": -0.84, "standard_error": 0.082, "cells": 128, "mean_from_the_stack_with_no_layer": -0.575}, "r2SCAN": {"vacuum_step_hafnia_less_silica_eV": 0.179, "slab_gap_eV": 3.985, "highest_filled_state_shares": {"O": 0.95, "Si": 0.0, "Hf": 0.05, "Ba": 0.0, "P": 0.0}, "lowest_empty_state_shares": {"O": 0.69, "Si": 0.27, "Hf": 0.0, "Ba": 0.04, "P": 0.0}, "threshold_shift_V": -0.726, "largest_force_left_eV_per_angstrom": 0.086, "dopants": {"Ba": {"effective_coordination_number": 5.19, "oxygen_bond_angstrom": 2.668, "share_of_its_oxygens_on_Si": 0.26, "share_of_its_oxygens_on_Hf": 0.47}, "P": {"effective_coordination_number": 3.9, "oxygen_bond_angstrom": 1.536, "share_of_its_oxygens_on_Si": 0.13, "share_of_its_oxygens_on_Hf": 0.53}}, "Si_O_Si_bridges": 45, "oxygens_on_one_Si": 6, "O_O_bonds": 0}, "structure_from_the_learned_potentials": {"cell_angstrom": [10.5, 10.5, 30.0], "elements": "O O Si Si O O O O O Si O O O Si Si Si O O Si O Si O O Si O Si O Si O O O O O O O Si Si O Si O Si Si Si O O O Si Si O Si O O O O Si O O Si O O O O O O Si O O O O O Si O Hf O O O O Hf Hf Hf O O O O O Hf O Hf O Hf O O O O Hf Hf O O Hf O O O Hf Hf Hf O O O O Hf O O Hf O O Hf Hf O O O O O O O O Hf O Hf O O O O Hf O O O Hf Hf O Hf O O Hf O Ba O Ba O Ba P O P O P O O O O O O P O O O O Ba", "tags": "0101110001010011111010110011101101100000001000010100000110111011010100112212122211112121211122221212111212221122211211221221111211121221222112121111111111111111111111", "positions_angstrom": [[4.548, 9.423, 6.223], [9.782, 3.448, 9.34], [1.286, 8.733, 8.832], [0.648, 2.583, 9.686], [3.686, 1.77, 12.939], [3.477, 0.753, 10.479], [8.358, 1.677, 8.394], [8.595, 7.397, 7.687], [8.01, 4.345, 7.499], [4.701, 6.434, 10.205], [7.079, 8.586, 5.734], [0.465, 1.575, 10.941], [4.397, 6.359, 8.61], [4.321, 5.8, 7.114], [5.555, 8.561, 12.091], [3.442, 0.388, 12.089], [8.811, 8.613, 9.916], [9.225, 7.421, 12.227], [9.62, 5.967, 11.611], [0.946, 1.65, 8.376], [9.359, 7.32, 9.107], [2.76, 8.645, 8.145], [5.953, 1.431, 9.644], [3.909, 3.26, 12.385], [8.089, 6.135, 5.508], [7.242, 4.876, 6.154], [7.133, 9.131, 11.895], [4.354, 1.864, 9.727], [4.676, 9.94, 12.415], [6.336, 0.711, 5.252], [4.947, 7.981, 10.686], [3.224, 5.945, 10.772], [6.229, 2.314, 7.291], [5.463, 7.678, 13.373], [2.5, 4.065, 12.431], [0.662, 1.818, 6.765], [0.393, 9.435, 6.158], [3.767, 2.085, 8.225], [6.037, 2.273, 5.693], [2.039, 2.406, 6.189], [8.977, 3.139, 7.963], [6.831, 1.205, 8.292], [0.666, 10.494, 11.397], [0.237, 0.528, 5.859], [6.647, 10.227, 7.671], [4.456, 2.57, 5.553], [3.451, 2.866, 6.808], [8.669, 8.789, 11.533], [1.895, 8.942, 5.716], [2.033, 4.959, 11.109], [9.952, 2.892, 6.68], [6.951, 3.549, 5.182], [3.434, 4.455, 7.09], [9.718, 8.455, 5.564], [8.378, 7.651, 6.1], [4.429, 3.108, 10.817], [1.71, 3.776, 10.002], [3.227, 8.516, 6.571], [9.728, 9.972, 11.916], [0.749, 5.79, 11.586], [1.929, 10.418, 12.427], [3.613, 6.975, 6.243], [8.985, 4.911, 15.568], [5.92, 5.535, 10.616], [6.135, 9.835, 6.173], [9.053, 6.012, 10.044], [0.512, 7.299, 9.009], [9.395, 2.186, 16.139], [0.296, 9.447, 7.771], [5.799, 5.492, 6.548], [5.506, 4.308, 14.799], [1.212, 9.572, 10.182], [1.465, 0.133, 23.288], [5.3, 8.887, 22.809], [9.536, 0.411, 20.468], [0.096, 0.137, 24.761], [0.603, 5.411, 19.226], [9.302, 1.882, 24.389], [1.464, 7.133, 23.287], [9.302, 8.881, 24.391], [6.718, 7.653, 20.944], [3.99, 4.397, 20.689], [7.092, 0.046, 21.195], [1.216, 3.839, 21.175], [5.345, 7.136, 24.767], [8.432, 8.749, 20.845], [8.157, 0.132, 24.817], [2.459, 5.436, 20.081], [2.577, 1.883, 23.005], [2.333, 2.158, 17.973], [8.679, 8.842, 18.859], [3.204, 0.506, 17.56], [0.097, 7.136, 24.762], [8.156, 3.633, 24.816], [4.049, 8.881, 24.392], [6.713, 7.133, 23.293], [6.982, 3.698, 17.854], [0.05, 5.389, 22.804], [7.316, 1.987, 16.633], [7.825, 1.883, 23.005], [2.358, 3.116, 16.035], [2.832, 2.106, 19.881], [0.6, 1.896, 20.688], [1.464, 3.633, 23.288], [5.274, 7.607, 19.555], [8.156, 7.132, 24.818], [5.345, 0.135, 24.766], [7.826, 5.384, 23.004], [6.579, 3.27, 21.147], [4.916, 0.05, 18.397], [7.827, 8.882, 23.005], [5.345, 3.635, 24.768], [4.049, 5.382, 24.394], [8.325, 5.299, 19.254], [9.32, 3.067, 20.594], [4.05, 1.882, 24.394], [4.637, 2.615, 20.905], [1.723, 7.057, 21.195], [0.05, 8.887, 22.805], [5.299, 5.388, 22.81], [0.951, 9.124, 18.881], [0.096, 3.634, 24.76], [2.904, 3.634, 24.816], [5.852, 5.714, 18.903], [3.344, 7.045, 19.304], [7.731, 1.737, 20.322], [5.684, 8.699, 18.007], [6.714, 0.132, 23.294], [5.863, 0.687, 16.778], [9.372, 7.056, 21.022], [4.122, 9.395, 20.005], [2.905, 0.132, 24.816], [9.834, 5.13, 20.721], [0.05, 1.888, 22.803], [2.578, 8.883, 23.001], [1.574, 0.115, 21.198], [9.301, 5.383, 24.39], [6.713, 3.633, 23.293], [5.298, 1.888, 22.81], [2.21, 8.857, 20.363], [0.543, 1.684, 18.618], [2.904, 7.133, 24.815], [9.836, 10.401, 18.465], [2.577, 5.383, 23.003], [6.265, 8.935, 15.33], [8.047, 0.452, 15.231], [7.237, 3.721, 11.076], [6.273, 3.016, 15.258], [10.39, 7.056, 17.377], [7.905, 5.94, 15.573], [6.585, 5.556, 14.815], [9.558, 0.808, 15.393], [5.607, 1.594, 19.479], [2.841, 4.54, 16.452], [1.876, 5.616, 16.07], [3.004, 4.316, 17.999], [7.411, 6.094, 17.105], [8.335, 7.336, 15.255], [8.138, 1.196, 18.393], [10.375, 1.017, 14.164], [7.129, 5.118, 18.358], [4.253, 4.785, 15.776], [9.056, 4.726, 12.417], [5.014, 4.069, 13.253], [10.15, 10.275, 16.41], [0.241, 3.623, 14.16]]}, "structure_after_r2SCAN": {"cell_angstrom": [10.5, 10.5, 30.0], "elements": "O O Si Si O O O O O Si O O O Si Si Si O O Si O Si O O Si O Si O Si O O O O O O O Si Si O Si O Si Si Si O O O Si Si O Si O O O O Si O O Si O O O O O O Si O O O O O Si O Hf O O O O Hf Hf Hf O O O O O Hf O Hf O Hf O O O O Hf Hf O O Hf O O O Hf Hf Hf O O O O Hf O O Hf O O Hf Hf O O O O O O O O Hf O Hf O O O O Hf O O O Hf Hf O Hf O O Hf O Ba O Ba O Ba P O P O P O O O O O O P O O O O Ba", "tags": "0101110001010011111010110011101101100000001000010100000110111011010100112212122211112121211122221212111212221122211211221221111211121221222112121111111111111111111111", "positions_angstrom": [[4.548, 9.423, 6.223], [9.786, 3.422, 9.346], [1.286, 8.733, 8.832], [0.648, 2.563, 9.696], [3.726, 1.649, 12.921], [3.512, 0.678, 10.456], [8.358, 1.677, 8.394], [8.595, 7.397, 7.687], [8.01, 4.345, 7.499], [4.793, 6.309, 10.186], [7.079, 8.586, 5.734], [0.486, 1.55, 10.955], [4.397, 6.359, 8.61], [4.321, 5.8, 7.114], [5.614, 8.443, 12.108], [3.475, 0.277, 12.061], [8.807, 8.576, 9.926], [9.304, 7.374, 12.215], [9.706, 5.916, 11.597], [0.946, 1.65, 8.376], [9.361, 7.289, 9.113], [2.76, 8.645, 8.145], [5.96, 1.413, 9.643], [3.925, 3.15, 12.396], [8.089, 6.135, 5.508], [7.242, 4.876, 6.154], [7.175, 9.058, 11.94], [4.357, 1.829, 9.723], [4.681, 9.797, 12.373], [6.336, 0.711, 5.252], [5.072, 7.836, 10.693], [3.348, 5.804, 10.811], [6.229, 2.314, 7.291], [5.533, 7.538, 13.373], [2.519, 3.966, 12.453], [0.662, 1.818, 6.765], [0.393, 9.435, 6.158], [3.767, 2.085, 8.225], [6.037, 2.273, 5.693], [2.039, 2.406, 6.189], [8.977, 3.139, 7.963], [6.831, 1.205, 8.292], [0.679, 10.465, 11.409], [0.237, 0.528, 5.859], [6.647, 10.227, 7.671], [4.456, 2.57, 5.553], [3.451, 2.866, 6.808], [8.705, 8.733, 11.545], [1.895, 8.942, 5.716], [2.097, 4.891, 11.13], [9.952, 2.892, 6.68], [6.951, 3.549, 5.182], [3.434, 4.455, 7.09], [9.718, 8.455, 5.564], [8.378, 7.651, 6.1], [4.421, 3.048, 10.827], [1.734, 3.727, 10.015], [3.227, 8.516, 6.571], [9.734, 9.95, 11.909], [0.841, 5.792, 11.535], [1.955, 10.342, 12.409], [3.613, 6.975, 6.243], [8.989, 4.502, 15.582], [6.011, 5.363, 10.474], [6.135, 9.835, 6.173], [9.096, 5.977, 10.045], [0.512, 7.299, 9.009], [9.509, 1.901, 16.172], [0.296, 9.447, 7.771], [5.799, 5.492, 6.548], [5.579, 4.004, 14.842], [1.213, 9.568, 10.174], [1.552, -0.255, 23.319], [5.387, 8.499, 22.84], [9.634, 0.04, 20.48], [0.183, -0.251, 24.792], [0.716, 5.025, 19.288], [9.389, 1.495, 24.419], [1.551, 6.745, 23.318], [9.389, 8.493, 24.422], [6.804, 7.298, 20.956], [4.11, 4.011, 20.701], [7.194, -0.339, 21.222], [1.326, 3.448, 21.205], [5.432, 6.748, 24.798], [8.519, 8.372, 20.878], [8.244, -0.255, 24.847], [2.559, 5.06, 20.166], [2.664, 1.495, 23.035], [2.426, 1.778, 17.994], [8.765, 8.486, 18.883], [3.326, 0.161, 17.525], [0.184, 6.748, 24.792], [8.243, 3.246, 24.846], [4.136, 8.494, 24.423], [6.8, 6.745, 23.324], [7.015, 3.396, 17.812], [0.136, 5.001, 22.835], [7.427, 1.69, 16.645], [7.912, 1.495, 23.036], [2.435, 2.757, 16.048], [2.959, 1.717, 19.881], [0.695, 1.514, 20.722], [1.551, 3.245, 23.318], [5.356, 7.282, 19.584], [8.243, 6.744, 24.849], [5.432, -0.253, 24.796], [7.912, 4.996, 23.035], [6.673, 2.887, 21.178], [5.014, -0.295, 18.404], [7.914, 8.494, 23.036], [5.432, 3.247, 24.798], [4.136, 4.994, 24.424], [8.457, 4.906, 19.216], [9.416, 2.688, 20.629], [4.137, 1.494, 24.425], [4.737, 2.232, 20.934], [1.798, 6.688, 21.232], [0.137, 8.499, 22.835], [5.386, 5.0, 22.841], [1.04, 8.754, 18.915], [0.183, 3.246, 24.79], [2.991, 3.246, 24.846], [5.972, 5.404, 18.931], [3.444, 6.671, 19.37], [7.823, 1.36, 20.356], [5.788, 8.358, 18.03], [6.801, -0.256, 23.324], [6.015, 0.358, 16.809], [9.445, 6.665, 21.027], [4.2, 9.059, 20.001], [2.992, -0.255, 24.847], [9.922, 4.739, 20.76], [0.136, 1.5, 22.833], [2.665, 8.495, 23.032], [1.666, -0.266, 21.226], [9.388, 4.995, 24.42], [6.8, 3.246, 23.324], [5.385, 1.5, 22.84], [2.3, 8.483, 20.397], [0.652, 1.3, 18.649], [2.991, 6.745, 24.845], [9.924, 10.042, 18.49], [2.664, 4.995, 23.034], [6.465, 8.642, 15.394], [8.173, 0.196, 15.185], [7.265, 3.592, 11.297], [6.369, 2.688, 15.196], [10.46, 6.666, 17.507], [7.987, 5.602, 15.592], [6.633, 5.274, 14.856], [9.677, 0.535, 15.416], [5.728, 1.215, 19.509], [2.914, 4.167, 16.499], [1.945, 5.237, 16.107], [3.086, 3.94, 18.033], [7.524, 5.797, 17.123], [8.484, 6.962, 15.232], [8.25, 0.876, 18.398], [10.529, 0.771, 14.213], [7.226, 4.795, 18.359], [4.332, 4.421, 15.835], [9.197, 4.654, 12.41], [5.053, 3.899, 13.282], [10.221, 9.977, 16.425], [0.35, 3.385, 14.246]]}, "run_times": ["melt and quench of 2 cells with the learned potential PET-MAD, 64 runs (166 atoms): 2,567 to 7,205 s each on 4 vCPUs (AMD EPYC, Intel Xeon).", "r²SCAN relaxation, 128 runs (166 atoms): 124 to 1,775 s each on 16 vCPUs (AMD EPYC, Intel Xeon).", "HSE06 single point, 4 runs (166 atoms): 391 to 830 s each on 16 vCPUs (AMD EPYC)."]}